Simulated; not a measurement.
{"formula": "Zr3Zn2In", "space_group": "P4/mmm", "property": "orbital make-up of the electronic states", "method": {"name": "r²SCAN, with Löwdin's projections of the states", "program": "our DFT code", "known_error": "In our tests on 61 crystals, our DFT code and VASP agreed within 0.05 eV on a centre and 1 point on a share nine times in ten, but another choice of orbitals often changes a share by 10 to 60% of itself, and typically moves a centre by 0.1 eV, or by 0.3 for an early metal's d and 0.7 for a metal's p."}, "notes": ["Our DFT code projects the states on free atoms' orbitals, made orthogonal by Löwdin's method, and our own script averages over energy, so counts and shares are approximate.", "A shell's centre is the mean energy of the middle 80% of its filled states, over all its element's atoms, and its marks are the means around their 10% and 90% points. Its count includes its share of the bonds, so a formally empty shell has one too.", "In our tests against measurement (in arXiv:1505.05245 and arXiv:2007.11150), r²SCAN put the d states of Zn and Cd 1.6 to 3.2 eV too high.", "Energies are from the Fermi level, and states are counted down to −17 eV. A shell may have gaps between its marks, so its centre is a mean and needn't be a level. Weight in a distant band can pull a mark far out, and the centre too.", "Densities of states are of both spins, and are converged to about 5%, except beside narrow peaks and in dips. Those at the Fermi level are averaged over about 0.1 eV, so beside a steep edge they take in its tail.", "The rest of the states lies in shells that aren't named, such as most elements' outer s, or in no orbital, as between the atoms. Most metals' empty p shells aren't projected on, so their neighbours' counts and shares take in part of that weight.", "These states are calculated without spin–orbit coupling, which would split In 5p."], "values": {"filled_shells": {"Zr 4d": {"electrons_per_atom": 3.4, "centre_eV": -1.62, "lower_mark_eV": -4.8, "upper_mark_eV": -0.3}, "Zn 3d": {"electrons_per_atom": 9.9, "centre_eV": -7.2, "lower_mark_eV": -7.4, "upper_mark_eV": -7.0}, "In 5s": {"electrons_per_atom": 1.1, "centre_eV": -6.23, "lower_mark_eV": -8.5, "upper_mark_eV": -3.1}, "In 5p": {"electrons_per_atom": 2.3, "centre_eV": -2.85, "lower_mark_eV": -6.6, "upper_mark_eV": -0.9}}, "states_at_the_fermi_level_per_eV_per_atom": 0.73, "mean_states_per_eV_per_atom_in_ranges_from_the_fermi_level": {"−1.5 to 0 eV": 0.79, "−0.3 to 0 eV": 0.65, "0 to 0.3 eV": 0.81, "0 to 1.5 eV": 0.56}, "shares_at_the_fermi_level_percent": {"Zr 4d": 81, "In 5p": 5, "Zn 3d": 1, "the rest": 13}, "states_at_the_fermi_level_per_eV_per_atom_of_its_element": {"Zr 4d": 1.18, "Zn 3d": 0.016, "In 5s": 0.01, "In 5p": 0.22}}, "structure": {"cell": {"a": 3.138, "c": 11.892}, "sites": [["Zr", "1a", 0, 0, 0], ["Zr", "2g", 0, 0, 0.3142], ["Zn", "2h", 0.5, 0.5, 0.1575], ["In", "1d", 0.5, 0.5, 0.5]], "relaxed_in": "r²SCAN", "starting_structure": "a calculated one from the Alexandria database"}, "ground_state": {"method": "r²SCAN", "program": "our DFT code", "energy_above_hull_meV_per_atom": 39, "magnetic_order": "none"}, "notes_on_the_results": {"notes": ["Within 1.5 eV of the Fermi level the density of states, per eV and atom and averaged over about 0.1 eV, is highest (1.00) at −0.55 eV. It stays above half of that from −2.63 to +0.78 eV, which reaches beyond those 1.5 eV. Within 1.5 eV of the Fermi level it is lowest (0.40) at +1.05 eV."]}, "run_times": {"this_property": ["Our DFT code, r²SCAN single point with density of states (6 atoms, 363 k-points, 2,646-point k-mesh for the density of states): 32 s on 4 vCPUs (AMD EPYC)."]}}